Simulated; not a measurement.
{"film": "amorphous In–Ga oxide (In:Ga = 1:1)", "defect": "one N in place of an O", "series": "N atoms in place of O in amorphous In–Ga oxide (In:Ga = 1:1), from site to site", "method": "Plane-wave PAW DFT in our DFT code, at the one k-point (¼, ¼, ¼) and at the film's own fixed lattice. r²SCAN found the structures, with the middle of a smooth cutoff at 330 eV in the searches and then at 540 eV. HSE06, DD-PBE0 and HISS are single points at those structures, at 510 eV. DD-PBE0 has 1/ε∞ = 0.275 of exact exchange, by the film's calculated ε∞, and HISS is a double range-separated hybrid. An even number of electrons was relaxed without spin, and then tested for a lower magnetic state in r²SCAN, but not in the hybrids. \"HSE06, relaxed\" is no single point, but has each structure converged again in HSE06. At each charge DFT relaxed starting structures about the site. Where a first round of those gave a form of the wanted sort, with an even number of electrons, a learned potential proposed more. The lowest form of that sort was taken, which needn't be the lowest in the cell. Where hops were searched, it then settled, step by step, into any lower minimum that it reaches with its charge kept, either over less than 0.2 eV or, if that minimum is no hop away, by a way no higher than its lowest hop. The film wasn't annealed about it. At −1 it's the ion N³⁻ at the chosen O's site, or within 2.5 Å of it. At 0 that N has one hole, and at +1 it's bonded to a neighbouring O, wherever the two then lie. A lone N with two holes, or one that is bonded to several O, wasn't searched. A single hole counts as trapped if two atoms have at least 0.45 of its spin in r²SCAN, by Hirshfeld's moments. r²SCAN tends to spread a hole, and to distort the film too little about it. It may find none where a hybrid would, and the hybrids' single points may bind one too weakly. That, or a missed form, would make the correlation energy U too low. A formation energy has the Fermi level at the same method's conduction edge, counts N from ½N₂ and O from ½O₂ at rest, and has Kumagai and Oba's correction for a charge's images. A level (q/q′) is the Fermi level at which those charges' lowest forms tie. Unless they say otherwise, levels are counted from the same method's conduction edge in the perfect cell, with its atoms at rest, so a positive one is in the band. The valence edge is that cell's highest filled level, and a level under it means that the holes would rather be in the band. Two charges' forms may lie at different places, and what is calculated from both then includes the energy of that move. The edges are from a 2×2×2 mesh through Γ. Electrons that spread over more than a quarter of the atoms are the band's, and give no value. Atoms' charges and spins, lengths and harmonic wavenumbers are r²SCAN's, the last with all but the defect's own atoms held. A free energy adds the ideal gases, those atoms' modes and an O₂'s spin states, less the chosen O's three modes for each O of the film that those atoms include or replace, and no other change in the film's vibrations or edges. To see whether the glass itself had relaxed, each of r²SCAN's forms was undone and relaxed, which can miss a gain. A form one hop away wasn't, and may include one. It's the end of a hop that was recorded, and others may end lower. In, Ga and Zn count as bonded to O, F or N within 2.65, 2.35 and 2.5 Å, and to Cl within 0.35 more. Two anions are bonded within 2.1 Å, or 2.3 with Cl. A metal's count of O leaves out an added O₂. Its bond to O is broken or made if it passes that length by 0.15 Å on both sides. Coordinates are in Å from the middle of the defect's anions, or from the O that has most of a lone hole, as are a form's distances to the chosen site and to other forms. The film's change leaves out any atom that is added or taken out, with its bonds.", "film's_making": "The film is modelled by 8 cubic, periodic and stoichiometric cells of 180 atoms, with no surface and no hydrogen of their own. A learned potential cooled each from a melt, at 10 K/ps from 1,900 to 700 K, at no pressure. r²SCAN relaxed the cells to zero pressure, though a cube keeps a shear stress of about 1 GPa, and aged them: it put a vacancy (neutral, and +2) or a proton at each O, or a hydride beside each metal atom, relaxed, undid that and relaxed again, and kept any form that was over 0.04 eV lower with no O–O or metal–metal bond. A wider search can still find lower ones. A sputtered or ALD film isn't made so, and its structure may differ.", "known_errors": "At 30 sites of ten such defects in three compositions, r²SCAN's search was repeated with up to twice the starts and other random shakes. Of their 55 forms, 51 kept their energy within 0.05 eV. The other four differed by 0.3 to 0.5 eV (20 to 35% of r²SCAN's mean gap), two each way, so a search can miss a lower form. In cells four times as large, relaxed again in r²SCAN at the lower cutoff and with no new search, 55 formation energies moved by 0.13 eV, and 39 levels by 0.12 (root mean squares; both about 9% of that gap). Those of charged added O, of two holes and of two trapped electrons moved by up to 0.5. At the same structures, 16 r²SCAN levels differed in VASP by 0.04 eV, and 47 formation energies by 0.08 (root mean squares; 3 and 6% of that gap). From each method's conduction edge, 27 two-electron levels of added O, and of N, F or Cl in an O's place, lay on average 0.60 eV higher in r²SCAN than in the RPA with G₀W₀'s edge, and 0.42 higher in HSE06 (20 and 14% of G₀W₀'s gap). DD-PBE0's and HISS's differed from the RPA's by 2 and 4% of it (root mean squares).", "lab_check": "No energy or level of this defect in an amorphous film was compared with a measurement, so those and their trends with composition are unchecked. In crystals, the enthalpies of making Zn₃N₂, GaN and InN from their metals' oxides and N₂, with O₂ given off, were compared with measured ones, at 298 K and with r²SCAN's harmonic modes. HSE06's were 8% too low (0.39 eV for each N; a root mean square), which misses our bar of 0.2 eV, DD-PBE0's 8%, r²SCAN's 6% and HISS's 3%. HSE06's changes between metals were off by 22% of the measured changes, within our bar of 50%. In crystalline ZnO, the (0/−1) level's depth under the conduction edge was compared with a measured optical threshold. HSE06's was 45% too shallow (0.95 eV), which misses our bar of 0.3 eV, r²SCAN's 72%, DD-PBE0's 30% and HISS's 27%, though a threshold can overstate a level's depth. There HSE06 puts most of the neutral form's hole on N, as is observed. The level's change between oxides is unchecked. HSE06's gap of amorphous InGaZnO₄ is 21% under measured ones, and DD-PBE0's and HISS's are 8 to 9% over.", "cell": {"atoms": "In36 Ga36 O108", "side_Å": 13.16, "film's_density_g/cm³": 6.02}, "site": "cell 8, site 169 (In2Ga2), an O that was chosen at random, apart from its cell's others", "that_O_in_the_perfect_film": {"its_metals_(and_how_many_O_each_has)": "Ga at 1.82 Å (4 O), Ga at 2.01 Å (5 O), In at 2.16 Å (6 O), In at 2.20 Å (7 O)", "Bader_charge_e": -1.3, "electron's_potential_energy_over_the_mean_at_O_eV": -0.1, "atoms_within_3.5_Å_of_it_xyz": "O 0.00 0.00 0.00; Ga -0.71 -0.91 1.41; Ga 1.90 -0.12 0.66; In 0.20 -0.28 -2.14; In 0.46 2.14 -0.09; O 1.95 0.80 -1.13; O 0.93 -0.64 2.23; O -2.53 0.82 -0.85; O 0.58 -2.29 -1.55; O -1.92 0.22 2.12; O -0.38 1.82 -2.25; O 2.26 1.61 1.37; O -1.41 -2.57 1.21; O -0.21 2.46 2.04; O 3.16 -1.36 0.06"}, "cell's_gap_eV": {"r²SCAN": 1.48, "HSE06": 2.55, "DD-PBE0": 3.5, "HISS": 3.57, "HSE06, relaxed": 2.63}, "calculated_static_permittivity_in_the_correction": 12.9, "charges": [{"charge": "+1", "starting_structures": "33", "it_is": "N bonded to an O", "bonds": ["O–N at 1.486 Å"], "its_anions": [{"atom": "O", "its_metals_(and_how_many_O_each_has)": "Ga at 2.02 Å (5 O), In at 2.15 Å (6 O), In at 2.40 Å (6 O)", "Bader_charge_e": -0.91}, {"atom": "N", "its_metals_(and_how_many_O_each_has)": "Ga at 1.88 Å (3 O), In at 2.17 Å (5 O), In at 2.25 Å (6 O)", "Bader_charge_e": -0.88}], "from_the_chosen_site_Å": 1.66, "film's_change": {"furthest_move": "O by 0.39 Å", "bonds_broken": "1 Ga–O"}, "atoms_within_3.5_Å_xyz": "O -0.68 0.25 -0.16; N 0.68 -0.25 0.16; Ga 0.69 -1.37 1.68; Ga -0.48 1.89 -1.34; In 1.70 -0.80 -1.67; In 1.95 1.57 0.50; In -2.08 0.27 1.47; O 1.24 1.44 -1.80; In -1.69 -1.30 -1.69; O -0.44 -0.32 2.70; O 0.21 2.91 0.22; O -1.41 0.65 -2.60; O -2.45 -1.79 0.41; O 0.08 -2.07 -2.50; O 3.32 0.05 -0.35; O 1.29 1.94 2.60", "its_own_atoms'_wavenumbers_cm⁻¹": [867, 744, 533, 481, 356, 332], "highest_filled_Kohn–Sham_level,_where_it's_over_the_valence_edge_and_lies_at_the_defect,_from_the_conduction_edge_eV": {"HSE06": -2.28, "DD-PBE0": -3.21, "HISS": -3.18, "HSE06, relaxed": -2.27}, "formation_energy_eV": {"r²SCAN": 4.24, "HSE06": 4.37, "DD-PBE0": 4.8, "HISS": 4.93, "HSE06, relaxed": 4.39}, "of_which_the_images'_correction_in_r²SCAN_eV": 0.1, "to_add_for_a_free_energy_eV": {"against": "1 bar of N₂ and 0.2 bar of O₂"}}, {"charge": "0", "starting_structures": "8, of which 1 shared their charge with a band, or had no bond to hold it", "its_anions": [{"atom": "N", "its_metals_(and_how_many_O_each_has)": "Ga at 1.84 Å (3 O), In at 2.10 Å (5 O), In at 2.15 Å (6 O)", "Bader_charge_e": -1.15, "spin": 0.7}], "atoms_with_at_least_0.1_of_the_hole's_spin": [{"atom": "N", "its_metals_(and_how_many_O_each_has)": "Ga at 1.84 Å (3 O), In at 2.10 Å (5 O), In at 2.15 Å (6 O)", "Bader_charge_e": -1.15, "spin": 0.7, "is_the_defect's_own_atom": true}, {"atom": "O", "its_metals_(and_how_many_O_each_has)": "Ga at 1.87 Å (5 O), In at 2.04 Å (5 O), In at 2.11 Å (5 O)", "Bader_charge_e": -1.23, "spin": 0.13, "from_the_first_Å": 2.4, "is_the_defect's_own_atom": false}], "from_the_chosen_site_Å": 0.54, "film's_change": {"furthest_move": "Ga by 0.32 Å"}, "atoms_within_3.5_Å_xyz": "N 0.00 0.00 0.00; Ga -0.28 -1.03 1.49; In 0.63 -0.42 -1.96; In 0.89 1.94 0.21; O -2.17 0.80 -0.64; O 2.38 0.48 -0.70; O 0.06 1.76 -2.14; O 1.41 -0.86 2.26; O -1.45 0.05 2.41; Ga 2.65 -0.26 1.04; O 1.06 -2.44 -1.35; Ga -1.60 2.31 -1.58; O -0.96 -2.72 1.50; O 0.26 2.36 2.31; In -3.12 0.56 1.16; O -1.03 -1.62 -2.80; O -0.82 3.31 -0.06; In -2.74 -0.68 -2.03", "formation_energy_eV": {"r²SCAN": 4.72, "HSE06": 4.79, "DD-PBE0": 4.8, "HISS": 4.87, "HSE06, relaxed": 4.78}}, {"charge": "−1", "starting_structures": "25", "it_is": "a nitride ion", "its_anions": [{"atom": "N", "its_metals_(and_how_many_O_each_has)": "Ga at 1.85 Å (3 O), Ga at 1.92 Å (3 O), In at 2.13 Å (5 O), In at 2.13 Å (5 O)", "Bader_charge_e": -1.56}], "from_the_chosen_site_Å": 0.31, "film's_change": {"furthest_move": "O by 1.04 Å", "move_over_0.5_Å": "3 O", "bonds_broken": "1 In–O and 1 Ga–O", "bonds_made": "1 Ga–O"}, "atoms_within_3.5_Å_xyz": "N 0.00 0.00 0.00; Ga -1.01 -0.83 1.31; Ga 1.59 -0.22 1.06; In 0.33 2.10 0.08; In -0.09 -0.29 -2.11; O 0.49 -0.54 2.54; O 1.46 1.44 -1.73; O 0.32 -2.35 -1.53; O -2.79 0.75 -0.75; O 2.06 1.57 1.50; O -2.21 0.25 2.16; O 2.91 -1.17 0.19; O -1.70 -2.53 1.31; O -0.46 2.47 2.18", "its_own_atoms'_wavenumbers_cm⁻¹": [775, 630, 490], "highest_filled_Kohn–Sham_level,_where_it's_over_the_valence_edge_and_lies_at_the_defect,_from_the_conduction_edge_eV": {"HSE06": -1.94, "DD-PBE0": -2.86, "HISS": -2.81}, "formation_energy_eV": {"r²SCAN": 4.24, "HSE06": 4.08, "DD-PBE0": 3.73, "HISS": 4.03, "HSE06, relaxed": 4.04}, "of_which_the_images'_correction_in_r²SCAN_eV": 0.09, "to_add_for_a_free_energy_eV": {"against": "1 bar of N₂ and 0.2 bar of O₂", "100 °C": -0.05}}], "between_the_charges'_forms_in_r²SCAN_Å": {"+1 and 0": 1.1, "+1 and −1": 1.9, "0 and −1": 0.8}, "levels_from_the_conduction_edge_eV": {"(+1/−1)": {"r²SCAN": 0.0, "HSE06": -0.14, "DD-PBE0": -0.53, "HISS": -0.45, "HSE06, relaxed": -0.17}, "(+1/0)": {"r²SCAN": 0.48, "HSE06": 0.42, "DD-PBE0": 0.01, "HISS": -0.07, "HSE06, relaxed": 0.39}, "(0/−1)": {"r²SCAN": -0.48, "HSE06": -0.71, "DD-PBE0": -1.07, "HISS": -0.84, "HSE06, relaxed": -0.74}}, "those_levels_over_the_valence_edge_eV": {"(+1/−1)": {"r²SCAN": 1.48, "HSE06": 2.41, "DD-PBE0": 2.97, "HISS": 3.11, "HSE06, relaxed": 2.45}, "(+1/0)": {"r²SCAN": 1.95, "HSE06": 2.98, "DD-PBE0": 3.51, "HISS": 3.5, "HSE06, relaxed": 3.02}, "(0/−1)": {"r²SCAN": 1.0, "HSE06": 1.85, "DD-PBE0": 2.43, "HISS": 2.73, "HSE06, relaxed": 1.89}}, "correlation_energy_U,_the_second_electron's_level_less_the_first's_eV": {"r²SCAN": -0.96, "HSE06": -1.13, "DD-PBE0": -1.07, "HISS": -0.77, "HSE06, relaxed": -1.13}, "stablest_of_these_charges_at_the_conduction_edge,_before_any_hop": {"r²SCAN": "−1", "HSE06": "−1", "DD-PBE0": "−1", "HISS": "−1", "HSE06, relaxed": "−1"}, "those_methods_agree_on_it": true, "formation_energy_of_this_site's_bare_vacancy,_before_any_settling_elsewhere,_by_charge_eV": {"+2": {"r²SCAN": 2.29, "HSE06": 2.67, "DD-PBE0": 3.54, "HISS": 3.91, "HSE06, relaxed": 2.74}, "0": {"r²SCAN": 3.36, "HSE06": 3.25, "DD-PBE0": 3.35, "HISS": 3.85, "HSE06, relaxed": 3.23}}, "energy_of_filling_it_from_½N₂,_with_electrons_at_the_conduction_edge_eV": {"from charge 0 to −1": {"r²SCAN": 0.88, "HSE06": 0.84, "DD-PBE0": 0.39, "HISS": 0.18, "HSE06, relaxed": 0.81}, "from charge +2 to −1": {"r²SCAN": 1.95, "HSE06": 1.42, "DD-PBE0": 0.2, "HISS": 0.12, "HSE06, relaxed": 1.3}}, "notes": ["At charge −1, the film doesn't go back once the defect is undone, but in r²SCAN stays 0.34 eV over where it began."], "note_on_the_runs": "A run of rough relaxations has up to four, with the time of all and the steps of the longest.", "run_times": ["rough r²SCAN relaxations of a search, in our DFT code, 33 runs (180 atoms): 112 to 2,063 s each on 4 vCPUs (AMD EPYC, Intel Xeon).", "relaxations with a learned potential, and not DFT, 2 runs (180 atoms): 7 to 9 s each on one shared H100.", "r²SCAN relaxation and single point, in our DFT code, 4 runs (180 atoms): 252 to 644 s each on 8 vCPUs (AMD EPYC, Intel Xeon).", "single points in HSE06, DD-PBE0, HISS, with the search for lower states, in our DFT code, 3 runs (180 atoms): 44 to 160 s each on one H100.", "HSE06 relaxation and single point, in our DFT code, 3 runs (180 atoms): 28 to 53 s each on one H100.", "r²SCAN force constants by finite differences, in our DFT code, 3 runs (180 atoms): 336 to 564 s each on 8 vCPUs (AMD EPYC, Intel Xeon).", "the molecule N₂ in each method, with its modes, in our DFT code (2 atoms): 189 s on 8 vCPUs (AMD EPYC).", "the molecule O₂ in each method, in our DFT code (2 atoms): 256 s on 8 vCPUs (AMD EPYC).", "rough r²SCAN relaxations of a search, in our DFT code (180 atoms): 45 s on 8 vCPUs (AMD EPYC).", "r²SCAN relaxation and single point, in our DFT code (180 atoms): 12 s on one H200.", "single points in HSE06, DD-PBE0, HISS, with the search for lower states, in our DFT code (180 atoms): 46 s on one H200.", "HSE06 relaxation and single point, in our DFT code (180 atoms): 25 s on one H200.", "single points in r²SCAN, HSE06, DD-PBE0, HISS, with the search for lower states, in our DFT code (180 atoms): 130 s on one H200.", "single points in HSE06, with the search for lower states, in our DFT code (180 atoms): 44 s on one H200."]}